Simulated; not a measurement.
{"formula": "Tl3SmSc2Te6", "space_group": "C2/m", "property": "band gap", "method": {"name": "HSE06, without phonons or spin–orbit coupling", "program": "our DFT code", "known_error": "We have no test on a narrow gap among heavy atoms with 4f electrons in the core, and in our tests on 56 compounds of Tl, Pb or Bi, HSE06 without spin–orbit coupling missed the measured gap by 0.5 eV on average, and was usually too wide."}, "notes": ["Real 4f levels can lie within the gap, and absorb light below it.", "Coordinates of k are in the reciprocal axes of the conventional cell.", "The remaining notes are on the crystal's structure and ground state.", "Sm is calculated as trivalent, with its 4f electrons held in the core, so their moment and levels are left out. Its PAW file is pslibrary's, regenerated with an added f projector that was set by agreement with VASP.", "Sm's empty 4f level may really lie below the conduction band, and narrow the gap.", "The ground state's values with spin–orbit coupling are our DFT code's without it, plus the changes that VASP finds in r²SCAN, since our DFT code can't add it with our PAW files that hold 4f electrons in the core."], "caution": "Some of these results are doubtful; see the notes after them.", "structure": {"cell": {"a": 7.477, "b": 12.927, "c": 8.429, "beta": 107.17}, "sites": [["Tl", "2a", 0, 0, 0], ["Tl", "4g", 0, 0.3402, 0], ["Sm", "2d", 0, 0.5, 0.5], ["Sc", "4h", 0, 0.1676, 0.5], ["Te", "4i", 0.2185, 0, 0.7057], ["Te", "8j", 0.2453, 0.3252, 0.7116]], "relaxed_in": "r²SCAN+rVV10", "starting_structure": "a calculated one from the Alexandria database"}, "values": {"band_gap_eV": 0.68, "gap_type": "indirect", "valence_top_at": "zone-boundary point k = (0, 0, 0.5)", "conduction_bottom_at": "zone-boundary point k = (0.5, 0.5, −0.5)", "least_direct_gap_eV": 1.24, "least_direct_gap_at": "zone-boundary point k = (0, 0, 0.5)", "band_gap_with_spin_orbit_eV": null}, "ground_state": {"method": "r²SCAN+rVV10", "program": "our DFT code", "energy_above_hull_meV_per_atom": 8, "band_gap_eV": 0.37, "band_gap_with_spin_orbit_eV": 0.25, "magnetic_order_without_4f_moments": "none"}, "notes_on_the_results": {"notes": ["The gap with spin–orbit coupling isn't calculated, since our PAW files with 4f electrons in the core are only scalar-relativistic. The change that VASP finds in the ground state's gap can't stand in for it, since that gap is closed or may be inverted.", "Spin–orbit coupling, which is left out, may narrow this gap, or close or invert one so narrow.", "The remaining notes are on the crystal's structure and ground state.", "The ground state's band edges weren't searched for again with spin–orbit coupling, so its gap with that may be too wide."]}, "run_times": {"this_property": ["Our DFT code, HSE06 single point with band energies (12 atoms, 45 k-points, bands at 6 k-points): 3.3 min on 16 vCPUs (AMD EPYC)."]}}